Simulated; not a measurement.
{"formula": "LaYSi2", "space_group": "Amm2", "property": "magnetic moments under pressure", "method": {"name": "r²SCAN, from cells of slightly less and more volume with the shape and atoms relaxed, at 0 K", "program": "dft", "known_error": "In our tests of r²SCAN on three strongly magnetic metals, the net moment's fall with pressure was within 12% of the measured one in two of them, but three times too small in YFe₂, and in 29 crystals whose d ln m/d ln V was 1 or more, another meta-GGA found no magnetic order in half, and typically differed by a factor of two in the rest."}, "caution": "The crystal's structure or ground state is in some doubt; see the notes after the results.", "values": {"log_moment_slope_with_log_volume": -0.02, "hydrostatic_bulk_modulus_GPa": 79.0}, "structure": {"cell": {"a": 3.919, "b": 4.42, "c": 11.039}, "sites": [["La", "2a", 0, 0, 0], ["Y", "2b", 0.5, 0, 0.2809], ["Si", "2a", 0, 0, 0.7166], ["Si", "2b", 0.5, 0, 0.5784]], "relaxed_in": "r²SCAN", "starting_structure": "a calculated one from the Alexandria database"}, "ground_state": {"method": "r²SCAN", "program": "dft", "energy_above_hull_meV_per_atom": 40, "magnetic_order": "antiferromagnetic", "kind_of_order_is_decided_in_this_method": false}, "notes_on_the_results": {"notes": ["With 2% less and more volume (steps of 0.02 in ln V), and the shape and atoms relaxed, in the same magnetic order, the pressure changes by +1.65 and −1.51 GPa, which is a bulk modulus of 79.0 GPa. Each 1% of volume changes a by 0.32%, b by 0.30% and c by 0.38%.", "The integral of the spin density's size, which is 0.19 μB per atom, changes by +0.02% when squeezed and by −0.05% when stretched, so d ln m/d ln V is −0.02.", "The remaining notes are on the crystal's structure and ground state.", "The magnetic order is undecided, since the lowest states are too close to rank with confidence. Only some starts reach its moments, and DFT often gives such a metal moments that the real one lacks, so this one's may not be real."]}, "run_times": {"this_property": ["r²SCAN relaxation in a fixed cell, 6 runs (8 atoms, 432 k-points, spin-polarised): from 17 s (2 steps) to 39 s (3 steps) on 16 vCPUs, summing to 2.5 min."]}}